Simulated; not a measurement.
{"material": "I4/mmm WSi₂(110) on Fd-3m Pd₁₃Te₃(111)", "family": "joints between two conductors", "design": {"substrate": "Pd13Te3", "film": "WSi2", "fit": 1}, "method": "One abrupt interface between two stoichiometric slabs in vacuum, at 0 K, with the film strained to the substrate. Indices are on the axes of each space group's standard setting. Each crystal was relaxed beforehand in r²SCAN+rVV10 in VASP. The learned potential PET-MAD ranked its faces and endings, and with D3 chose the arrangement, and but for magnetic metals and some other magnets set the film's thinning and inner displacements and each slab's far face, which DFT holds as they are. r²SCAN+rVV10 in our DFT code (PAW, 480 eV, dipole correction) relaxed up to 6 Å on each side of the interface, and the same atoms of each slab alone, for up to three pairs of endings. The values are those of the pair with the highest work of separation less the cost of its two cuts, which is the potential's less what the bare slabs gain in DFT.", "check_against_measurements": {"summary": "The works were compared with published values for 30 pairs. The 6 pairs of solid elements, whose values rest on estimated surface energies, were 0.27 J/m² off (root mean square), but the 24 of a metal on a carbide, nitride or boride, mostly measured as liquid drops and then raised by 28% (the median by which the solid metals' calculated surface energies exceed their liquids' measured surface tensions), were 1.3 J/m² too high on average, and their differences hardly beat predicting none (1.15 against 1.26 J/m²). The work functions of 41 faces, nearly all of elements, were 0.31 eV off, and 0.11 eV too low on average. Works between other compounds, and the distance, are unchecked. About a fifth of the library was added after this comparison: most of its magnets, ordered alloys and semimetals, every crystal of over 24 atoms, and those with Pr, Nd or a noble gas.", "properties": {"work of separation": {"bar": "missed, with an error in a change of 1.18 J/m², against a bar of 0.45 and 1.44 for predicting no change", "least_change_taken_as_resolved": "1.45 J/m²"}, "contact potential": {"bar": "missed, with an error in a change of 0.41 eV, against a bar of 0.30 and 0.82 for predicting no change", "least_change_taken_as_resolved": "0.45 eV"}}}, "warnings": ["Only those faces of Pd₁₃Te₃ that have small cells were tried, so it may have one of lower energy.", "Nothing tests how far the two crystals would react in time, or whether this interface could be grown. Other faces, endings or oxygen contents can give very different values."], "substrate": {"formula": "Pd13Te3", "space_group": "Fd-3m", "lattice_lengths_A": [12.745, 12.745, 12.745], "face": "(111)", "cells_in_the_ending": 1, "outer_planes_before_relaxing": "Pd₄, Pd₃Te at 0.8 Å, Pd₃Te at 1.8 Å, Pd₃Te at 2.8 Å", "on_the_relaxed_bare_face": "each element's outermost atom lies at a depth of 0.0 Å for Pd and 0.6 Å for Te", "bare_work_function_eV": 4.66}, "film": {"formula": "WSi2", "space_group": "I4/mmm", "lattice_lengths_A": [3.204, 3.204, 7.795], "face": "(110)", "cells_in_the_ending": 1, "outer_planes_before_relaxing": "WSi₂, WSi₂ at 2.3 Å", "on_the_relaxed_bare_face": "each element's outermost atom lies at a depth of 0.0 Å for Si and 0.2 Å for W", "note": "The lattice lengths are the unstrained crystal's, and the bare levels the strained film's.", "bare_work_function_eV": 4.29}, "fit": "4 cells of WSi₂(110) on 1 of Pd₁₃Te₃(111), with [1-1-1] along [10-1], in 70.3 Å² and 136 atoms; the film is strained by +0.1% and −0.5% in the plane and +0.1% along its normal", "values": {"work_of_separation_J_per_m2": 3.58, "shortest_distance_across_A": 2.33, "contact_potential_eV": -0.37}, "standard_errors": {}, "definitions": {"work_of_separation_J_per_m2": "The energy to part the interface into two relaxed slabs, with the film still strained.", "shortest_distance_across_A": "The shortest distance between an atom of the substrate and one of the film.", "contact_potential_eV": "The film's work function less the substrate's, on the bare faces that join."}, "search": ["the learned potential PET-MAD, with D3's dispersion, relaxed 30 placings of 3 pairs of endings, and has a work of separation of 3.82 J/m² for this one", "Pd₁₃Te₃ ends, before relaxing and in one cell of its face, in Pd₄, Pd₃Te at 0.8 Å, Pd₃Te at 1.8 Å, Pd₃Te at 2.8 Å", "WSi₂ ends, before relaxing and in one cell of its face, in WSi₂, WSi₂ at 2.3 Å"], "other_endings": ["in the same DFT with Pd₁₃Te₃ ending in Pd, Pd₄ at 1.0 Å, Pd₃Te at 1.8 Å, Pd₃Te at 2.8 Å (the cut goes through a plane of Pd₄, and leaves it partly filled, with Pd), which ranks 0.14 J/m² behind: contact potential −0.40 eV and work of separation 3.48 J/m², with a bare work function of 4.69 eV for Pd₁₃Te₃ and Si–Pd nearest across (its joined cell's furthest atom, of Pd, moved 1.01 Å)", "in the same DFT with Pd₁₃Te₃ ending in Pd₄, PdTe₃ at 0.9 Å, Pd₄ at 1.8 Å, Pd₄ at 2.9 Å, which ranks 0.36 J/m² behind: contact potential −0.31 eV and work of separation 3.21 J/m², with a bare work function of 4.60 eV for Pd₁₃Te₃ and Si–Pd nearest across (its joined cell's furthest atom, of Pd, moved 0.23 Å)"], "bonding": "shortest distance across 2.33 Å (Si–Pd, the film's atom first); contacts within 1.17 times their covalent radii and 0.7 Å of both atoms' shortest: Si–Pd 15.6 per nm² at 2.33–2.85 Å, W–Pd 12.8 per nm² at 2.89–3.03 Å, W–Te 1.4 per nm² at 3.17 Å", "structure": {"cell_A": [[9.012, 0.0, 0.0], [-4.506, 7.804, 0.0], [0.0, 0.0, 40.32]], "symbols": "Pd Pd Pd Pd Pd Te Te Te Pd Pd Pd Pd Pd Pd Pd Pd Pd Pd Pd Te Pd Pd Pd Te Te Pd Pd Pd Pd Pd Pd Pd Pd Pd Pd Pd Pd Te Te Te Pd Pd Pd Pd Pd Pd Pd Pd Pd Pd Pd Te Pd Pd Pd Te Te Pd Pd Pd Pd Pd Pd Pd W Si Si W Si Si W Si Si W Si Si W Si Si W Si Si W Si Si W Si Si W Si Si W Si Si W Si Si W Si Si W Si Si W Si Si W Si Si W Si Si W Si Si W Si Si W Si Si W Si Si W Si Si W Si Si W Si Si W Si Si", "substrate_atoms": 64, "positions_from_the_learned_potential_A": [[4.51, 2.61, 6.92], [-2.23, 6.5, 6.92], [0.01, 2.64, 6.92], [2.24, 6.5, 6.92], [0.0, 0.01, 7.69], [2.25, 3.91, 7.41], [-2.24, 3.91, 7.4], [0.01, 7.8, 7.4], [6.68, 1.35, 8.26], [4.51, 5.12, 8.26], [2.34, 1.35, 8.26], [0.0, 5.21, 8.43], [-2.43, 6.61, 9.53], [2.44, 6.61, 9.53], [0.01, 2.39, 9.53], [4.51, 2.6, 9.6], [0.0, 7.7, 10.08], [2.16, 3.96, 10.08], [-2.16, 3.96, 10.08], [0.0, 0.0, 10.31], [6.75, 1.31, 11.18], [2.27, 1.31, 11.18], [4.51, 5.19, 11.18], [0.0, 5.2, 11.17], [4.51, 2.6, 12.11], [0.0, 2.73, 12.2], [-2.14, 6.44, 12.2], [2.14, 6.44, 12.2], [0.0, 0.0, 12.8], [2.44, 3.79, 12.95], [6.57, 3.79, 12.95], [4.51, 0.22, 12.95], [-0.0, 5.2, 13.95], [6.87, 1.23, 14.04], [4.51, 5.34, 14.04], [2.14, 1.23, 14.04], [4.51, 2.6, 14.87], [-2.25, 6.5, 14.87], [2.25, 6.5, 14.87], [-0.0, 2.6, 14.87], [2.16, 3.95, 15.72], [0.0, 7.7, 15.72], [-2.17, 3.95, 15.72], [9.01, 0.0, 15.83], [6.6, 1.39, 16.81], [2.4, 1.38, 16.79], [4.49, 5.02, 16.8], [-0.01, 5.2, 16.81], [-0.01, 2.51, 17.48], [-2.35, 6.54, 17.48], [2.32, 6.55, 17.49], [4.48, 2.59, 17.52], [2.27, 3.9, 18.7], [6.71, 3.87, 18.67], [4.51, 0.02, 18.69], [0.02, 0.01, 18.57], [-0.06, 5.17, 19.32], [4.49, 5.31, 19.57], [6.84, 1.23, 19.58], [2.15, 1.24, 19.53], [4.49, 2.6, 20.13], [-2.17, 6.46, 20.18], [2.13, 6.43, 20.19], [0.01, 2.69, 20.18], [4.52, 2.61, 33.24], [-2.22, 3.92, 33.4], [2.24, 1.29, 33.4], [1.14, 0.66, 31.04], [3.39, 1.96, 31.12], [5.65, 3.26, 31.11], [4.52, 2.61, 28.84], [-2.23, 3.92, 28.84], [2.26, 1.3, 28.84], [1.14, 0.66, 26.59], [3.4, 1.96, 26.59], [5.64, 3.26, 26.59], [4.52, 2.61, 24.36], [-2.23, 3.92, 24.33], [2.25, 1.3, 24.32], [3.4, 4.56, 22.13], [3.36, 1.94, 22.07], [5.68, 3.28, 22.06], [0.01, 2.61, 33.24], [2.29, 3.92, 33.4], [6.75, 1.29, 33.4], [5.65, 0.66, 31.04], [-1.11, 1.96, 31.12], [1.14, 3.26, 31.11], [0.01, 2.61, 28.84], [2.28, 3.92, 28.84], [6.77, 1.3, 28.84], [5.65, 0.66, 26.59], [-1.11, 1.96, 26.59], [1.13, 3.26, 26.59], [0.01, 2.61, 24.37], [2.28, 3.92, 24.33], [6.76, 1.3, 24.31], [-1.1, 4.57, 22.17], [7.86, 1.95, 22.08], [1.19, 3.27, 22.12], [2.27, 6.51, 33.24], [0.04, 0.02, 33.4], [-0.01, 5.2, 33.4], [-1.11, 4.56, 31.04], [1.14, 5.86, 31.12], [3.39, 7.16, 31.11], [2.27, 6.51, 28.84], [0.02, 0.01, 28.84], [0.01, 5.21, 28.84], [-1.12, 4.56, 26.59], [1.15, 5.87, 26.6], [3.39, 7.16, 26.59], [2.27, 6.52, 24.37], [0.02, 0.02, 24.33], [-0.01, 5.2, 24.35], [5.65, 0.66, 22.13], [1.11, 5.84, 22.2], [3.42, 7.18, 22.07], [-2.24, 6.51, 33.24], [4.54, 0.02, 33.4], [4.49, 5.2, 33.4], [3.39, 4.56, 31.04], [-3.37, 5.86, 31.12], [-1.11, 7.16, 31.11], [-2.24, 6.51, 28.84], [4.53, 0.01, 28.84], [4.51, 5.21, 28.84], [3.39, 4.56, 26.59], [-3.36, 5.87, 26.59], [-1.12, 7.16, 26.59], [-2.24, 6.52, 24.37], [4.53, 0.02, 24.33], [4.51, 5.2, 24.31], [1.15, 0.66, 22.15], [5.61, 5.84, 22.08], [-1.08, 7.2, 22.12]], "relaxed_positions_A": [[4.51, 2.61, 6.92], [-2.23, 6.5, 6.92], [0.01, 2.64, 6.92], [2.24, 6.5, 6.92], [0.0, 0.01, 7.69], [2.25, 3.91, 7.41], [-2.24, 3.91, 7.4], [0.01, 7.8, 7.4], [6.68, 1.35, 8.26], [4.51, 5.12, 8.26], [2.34, 1.35, 8.26], [0.0, 5.21, 8.43], [-2.43, 6.61, 9.53], [2.44, 6.61, 9.53], [0.01, 2.39, 9.53], [4.51, 2.6, 9.6], [0.0, 7.7, 10.08], [2.16, 3.96, 10.08], [-2.16, 3.96, 10.08], [0.0, 0.0, 10.31], [6.75, 1.31, 11.18], [2.27, 1.31, 11.18], [4.51, 5.19, 11.18], [0.0, 5.2, 11.17], [4.51, 2.6, 12.11], [0.0, 2.73, 12.2], [-2.14, 6.44, 12.2], [2.14, 6.44, 12.2], [0.0, 0.0, 12.8], [2.44, 3.79, 12.95], [6.57, 3.79, 12.95], [4.51, 0.22, 12.95], [0.0, 5.2, 13.95], [6.87, 1.23, 14.04], [4.51, 5.34, 14.04], [2.14, 1.23, 14.04], [4.51, 2.6, 14.87], [-2.25, 6.5, 14.87], [2.25, 6.5, 14.87], [0.0, 2.6, 14.87], [2.18, 3.95, 15.71], [0.0, 7.7, 15.73], [-2.15, 3.97, 15.72], [9.01, 0.0, 15.82], [6.61, 1.4, 16.79], [2.41, 1.39, 16.81], [4.51, 5.01, 16.82], [0.03, 5.2, 16.8], [0.0, 2.5, 17.49], [-2.33, 6.55, 17.49], [2.34, 6.57, 17.49], [4.51, 2.58, 17.52], [2.28, 3.92, 18.67], [6.72, 3.89, 18.67], [4.53, 0.02, 18.73], [0.04, 0.02, 18.57], [-0.07, 5.16, 19.29], [4.5, 5.31, 19.61], [6.84, 1.26, 19.61], [2.16, 1.26, 19.55], [4.49, 2.62, 20.16], [-2.15, 6.49, 20.2], [2.15, 6.45, 20.23], [0.04, 2.71, 20.2], [4.5, 2.59, 33.33], [-2.24, 3.91, 33.49], [2.22, 1.28, 33.49], [1.12, 0.65, 31.13], [3.37, 1.95, 31.21], [5.62, 3.25, 31.21], [4.5, 2.6, 28.93], [-2.25, 3.9, 28.93], [2.24, 1.29, 28.93], [1.12, 0.65, 26.67], [3.37, 1.95, 26.66], [5.62, 3.24, 26.65], [4.5, 2.6, 24.41], [-2.25, 3.91, 24.38], [2.23, 1.29, 24.36], [3.37, 4.55, 22.17], [3.33, 1.93, 22.07], [5.65, 3.26, 22.14], [-0.01, 2.59, 33.33], [2.27, 3.91, 33.49], [6.72, 1.28, 33.49], [5.62, 0.65, 31.13], [-1.14, 1.95, 31.21], [1.12, 3.25, 31.21], [-0.01, 2.6, 28.93], [2.25, 3.9, 28.93], [6.74, 1.29, 28.93], [5.62, 0.65, 26.67], [-1.13, 1.95, 26.66], [1.11, 3.24, 26.66], [-0.01, 2.6, 24.42], [2.26, 3.9, 24.39], [6.74, 1.29, 24.35], [-1.14, 4.56, 22.21], [7.83, 1.94, 22.05], [1.16, 3.27, 22.19], [2.25, 6.5, 33.33], [0.01, 0.01, 33.49], [-0.03, 5.18, 33.49], [-1.14, 4.55, 31.13], [1.12, 5.85, 31.21], [3.37, 7.15, 31.21], [2.24, 6.5, 28.93], [0.0, -0.0, 28.93], [-0.02, 5.19, 28.93], [-1.14, 4.55, 26.67], [1.12, 5.85, 26.66], [3.37, 7.15, 26.66], [2.24, 6.5, 24.42], [0.0, 0.0, 24.38], [-0.02, 5.19, 24.4], [5.63, 0.65, 22.16], [1.08, 5.84, 22.2], [3.4, 7.16, 22.12], [-2.26, 6.5, 33.33], [4.52, 0.01, 33.49], [4.47, 5.18, 33.49], [3.37, 4.55, 31.13], [-3.39, 5.85, 31.21], [-1.14, 7.15, 31.21], [-2.26, 6.5, 28.93], [4.51, -0.0, 28.93], [4.49, 5.19, 28.93], [3.37, 4.55, 26.67], [-3.39, 5.85, 26.66], [-1.14, 7.15, 26.66], [-2.26, 6.51, 24.42], [4.51, 0.01, 24.39], [4.49, 5.19, 24.35], [1.12, 0.66, 22.19], [5.58, 5.84, 22.05], [-1.1, 7.18, 22.18]], "largest_force_eV_per_A": 0.025}, "run_times": ["structure search with the learned potential PET-MAD and D3 (136 atoms): 270 s on 16 vCPUs (AMD EPYC).", "r²SCAN+rVV10 relaxation of a slab in our DFT code, 7 runs (64 to 136 atoms): 67 to 276 s each on 16 vCPUs (AMD EPYC, Intel Xeon).", "r²SCAN+rVV10 single point of a slab in our DFT code, 7 runs (64 to 136 atoms): 55 to 826 s each on 16 vCPUs (AMD EPYC, Intel Xeon)."]}